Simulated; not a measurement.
{"formula": "BiTiNbO6", "space_group": "P1", "property": "spontaneous polarisation and its reversal", "method": {"name": "r²SCAN, with a search for a non-polar structure from which the Berry phase could be followed, at 0 K", "program": "The DFT code, with our own scripts for that search", "known_error": "The error of these figures isn't known, since our tests against measurement counted no such run."}, "notes": ["Of six far references that were found, DFT was given only the two that a learned potential, PET-OMat, chose after relaxing each itself. No value here is the potential's.", "References were sought only in the crystal's primitive cell. An antipolar order that needs a larger cell wasn't tried, and could lie far lower, even below the crystal.", "The search can miss a real ferroelectric, as in our tests it did NaNO₂, which reverses by turning its groups.", "The values leave out spin–orbit coupling.", "The remaining notes are on the crystal's structure and ground state.", "With spin–orbit coupling a gap in r²SCAN is usually too narrow, so it needn't be nearer the real one than the gap without."], "caution": "Some of these results are doubtful; see the notes after them.", "structure": {"cell": {"a": 5.286, "b": 6.944, "c": 7.569, "alpha": 67.96, "beta": 69.97, "gamma": 81.75}, "sites": [["Bi", "1a", 0, 0, 0], ["Bi", "1a", 0.4645, 0.9902, 0.5027], ["Ti", "1a", 0.0103, 0.3565, 0.2367], ["Ti", "1a", 0.5243, 0.3655, 0.7208], ["Nb", "1a", 0.4336, 0.5996, 0.2819], ["Nb", "1a", 0.9295, 0.5887, 0.7968], ["O", "1a", 0.0111, 0.849, 0.7804], ["O", "1a", 0.1565, 0.6586, 0.1667], ["O", "1a", 0.1975, 0.3765, 0.9472], ["O", "1a", 0.2458, 0.5778, 0.5661], ["O", "1a", 0.2853, 0.2934, 0.3489], ["O", "1a", 0.4188, 0.1124, 0.739], ["O", "1a", 0.5664, 0.8641, 0.188], ["O", "1a", 0.6477, 0.6586, 0.6898], ["O", "1a", 0.7082, 0.4281, 0.4384], ["O", "1a", 0.7355, 0.5167, 0.0835], ["O", "1a", 0.7966, 0.2865, 0.8293], ["O", "1a", 0.8782, 0.0978, 0.3176]], "relaxed_in": "r²SCAN", "starting_structure": "a calculated one from the Materials Project"}, "values": {"spontaneous_polarisation_μC_per_cm2": null, "switching_barrier_upper_bound_meV_per_atom": null, "polar_well_depth_upper_bound_meV_per_atom": null, "ideal_switching_field_upper_bound_MV_per_cm": null}, "ground_state": {"method": "r²SCAN", "program": "dft", "energy_above_hull_meV_per_atom": 10, "magnetic_order": "none"}, "notes_on_the_results": {"notes": ["This run failed a check, so its figures are only in these notes, as calculated, and aren't given as values. The non-polar structure that was found is so distant that, without a firm path to it, it says little of the polar well.", "No polarisation or barrier is given. The reference is a non-polar structure halfway to the reversed crystal, but it has no gap, or one under 0.15 eV, in r²SCAN (whose gaps are usually too narrow). Each atom is taken straight to a nearby place of its kind in the reversed copy, so routes on which a group turns far, and most on which layers slide, aren't tried.", "Relaxed with its symmetry held, the reference has space group P2/m, and came out 592 meV per atom above the crystal.", "With its own axes and origin, it has a = 4.17 Å, b = 6.722 Å, c = 5.053 Å and beta = 109.23°, with Bi at 1a (0, 0, 0), Ti at 1h (0.5, 0.5, 0.5), Nb at 1b (0, 0.5, 0), O at 1d (0.5, 0, 0), O at 1e (0.5, 0.5, 0) and O at 4o (0.1694, 0.3043, 0.303).", "Another reference, in space group P2/m, lies 593 meV per atom above the crystal. It gives no polarisation, since it has no gap, or one under 0.15 eV, in r²SCAN (whose gaps are usually too narrow).", "The reference lies so high that it says little of how firmly the crystal is polar, and no depth is given for the polar well.", "The search found only far references, which take a large shear, or a shift of over 1.2 Å for some atom or 0.56 Å as a root mean square. A real crystal may well not switch by so long a route.", "The remaining notes are on the crystal's structure and ground state.", "Without spin–orbit coupling, a wide gap in r²SCAN of an oxide of Bi is typically within about 10% of the measured edge of absorption."]}, "run_times": {"this_property": ["The learned potential PET-OMat, screening of polarisation-switching paths (18 atoms, 6 paths): 91 s on 4 vCPUs (AMD EPYC).", "r²SCAN relaxation, 6 runs (18 atoms): from 11 s (45 k-points, 11 steps) to 1.7 min (432 k-points, 7 steps) on 16 vCPUs, summing to 5.9 min.", "Together these used 1.7 vCPU-hours."]}}